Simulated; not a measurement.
{"formula": "Mg14TiVO16", "space_group": "Pmmm", "property": "band gap", "method": {"name": "HSE06, without phonons or spin–orbit coupling", "program": "dft", "known_error": "In our tests on seven magnetic oxides of Ti or V, HSE06's gap was 0.9 to 2.2 eV wider than the measured one."}, "notes": ["HSE06 can hold up moments and open a false gap in a compound that is really a metal, as many with one d electron or a mixed valence are.", "The remaining notes are on the crystal's structure and ground state.", "r²SCAN+U can choose the wrong magnetic order, or give one to a crystal that really has none."], "caution": "The crystal's structure or ground state is in some doubt; see the notes after the results.", "values": {"band_gap_eV": 1.77, "gap_type": null, "least_direct_gap_eV": null, "sizes_of_the_largest_moments_within_atomic_spheres_μB": {"V": 2.19, "Ti": 1.28}}, "structure": {"cell": {"a": 4.229, "b": 8.49, "c": 8.457}, "sites": [["Mg", "1a", 0, 0, 0], ["Mg", "1c", 0, 0, 0.5], ["Mg", "2o", 0.5, 0.2474, 0], ["Mg", "2p", 0.5, 0.2483, 0.5], ["Mg", "2s", 0.5, 0, 0.2499], ["Mg", "2t", 0.5, 0.5, 0.2531], ["Mg", "4u", 0, 0.2478, 0.2494], ["Ti", "1e", 0, 0.5, 0], ["V", "1g", 0, 0.5, 0.5], ["O", "1b", 0.5, 0, 0], ["O", "1d", 0.5, 0, 0.5], ["O", "1f", 0.5, 0.5, 0], ["O", "1h", 0.5, 0.5, 0.5], ["O", "2m", 0, 0.2387, 0], ["O", "2n", 0, 0.2452, 0.5], ["O", "2q", 0, 0, 0.2516], ["O", "2r", 0, 0.5, 0.2506], ["O", "4v", 0.5, 0.2511, 0.2503]], "relaxed_in": "r²SCAN+U (U = 1.4 eV on Ti and 1 eV on V)", "starting_structure": "a calculated one from the Alexandria database"}, "ground_state": {"method": "r²SCAN+U", "program": "dft", "energy_above_hull_meV_per_atom": 49, "band_gap_eV": 1.44, "magnetic_order": "antiferromagnetic"}, "notes_on_the_results": {"notes": ["Whether the gap is direct is left open, since the calculated cell, of 64 atoms, is nearly 32 copies of a smaller one, whose bands it folds together.", "The remaining notes are on the crystal's structure and ground state.", "The lowest calculated mixture of competing phases rests on the fitted energy of V, with which that metal's compounds are usually off by 0.1 eV for each of its atoms, and seldom by over 0.3. Alloys and other metal-rich compounds of V are left out in r²SCAN+U, and one of them might lower the mixture."]}, "run_times": {"this_property": ["HSE06 single point with band energies, 2 runs (64 atoms, 8 k-points, bands at 4 k-points, spin-polarised): 52 to 60 s each on 32 vCPUs (AMD EPYC).", "PBEsol+U single point, 2 runs (64 atoms, 4 k-points, spin-polarised): 19 to 20 s each on 4 vCPUs (AMD EPYC).", "PBEsol+U search for the lowest filling of the orbitals (64 atoms, 4 k-points, spin-polarised, light settings): 72 s on 16 vCPUs (AMD EPYC).", "Together these used 82 vCPU-minutes."]}}